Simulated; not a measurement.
{"film": "amorphous In–Ga–Zn oxide (In:Ga:Zn = 2:1:1)", "defect": "one added F", "series": "Added F atoms in amorphous In–Ga–Zn oxide (In:Ga:Zn = 2:1:1), from site to site", "method": "Plane-wave PAW DFT in our DFT code, at the one k-point (¼, ¼, ¼) and at the film's own fixed lattice. r²SCAN found the structures, with the middle of a smooth cutoff at 330 eV in the searches and then at 540 eV. HSE06, DD-PBE0 and HISS are single points at those structures, at 510 eV. DD-PBE0 has 1/ε∞ = 0.267 of exact exchange, by the film's calculated ε∞, and HISS is a double range-separated hybrid. An even number of electrons was relaxed without spin, and then tested for a lower magnetic state in r²SCAN, but not in the hybrids. \"HSE06, relaxed\" is no single point, but has each structure converged again in HSE06. At each charge DFT relaxed starting structures about the site. Where a first round of those gave a form of the wanted sort, with an even number of electrons, a learned potential proposed more. The lowest form of that sort was taken, which needn't be the lowest in the cell. Where hops were searched, it then settled, step by step, into any lower minimum that it reaches with its charge kept, either over less than 0.2 eV or, if that minimum is no hop away, by a way no higher than its lowest hop. The film wasn't annealed about it. Only the ion F⁻ was searched, between the film's atoms or in the place of an O that it pushes out. The first starts lay within about 3.5 Å of the chosen O, and were followed wherever they relaxed to. A formation energy has the Fermi level at the same method's conduction edge, counts F from ½F₂ at rest, and has Kumagai and Oba's correction for a charge's images. The edges are from a 2×2×2 mesh through Γ. Electrons that spread over more than a quarter of the atoms are the band's, and give no value. Atoms' charges and spins, lengths and harmonic wavenumbers are r²SCAN's, the last with all but the defect's own atoms held. A free energy adds the ideal gases, those atoms' modes and an O₂'s spin states, less the chosen O's three modes for each O of the film that those atoms include or replace, and no other change in the film's vibrations or edges. To see whether the glass itself had relaxed, each of r²SCAN's forms was undone and relaxed, which can miss a gain. A form one hop away wasn't, and may include one. It's the end of a hop that was recorded, and others may end lower. In, Ga and Zn count as bonded to O, F or N within 2.65, 2.35 and 2.5 Å, and to Cl within 0.35 more. Two anions are bonded within 2.1 Å, or 2.3 with Cl. A metal's count of O leaves out an added O₂. Its bond to O is broken or made if it passes that length by 0.15 Å on both sides. Coordinates are in Å from the middle of the defect's anions, or from the O that has most of a lone hole, as are a form's distances to the chosen site and to other forms. The film's change leaves out any atom that is added or taken out, with its bonds.", "film's_making": "The film is modelled by 8 cubic, periodic and stoichiometric cells of 171 atoms, with no surface and no hydrogen of their own. A learned potential cooled each from a melt, at 10 K/ps from 1,900 to 700 K, at no pressure. r²SCAN relaxed the cells to zero pressure, though a cube keeps a shear stress of about 1 GPa, and aged them: it put a vacancy (neutral, and +2) or a proton at each O, or a hydride beside each metal atom, relaxed, undid that and relaxed again, and kept any form that was over 0.04 eV lower with no O–O or metal–metal bond. A wider search can still find lower ones. A sputtered or ALD film isn't made so, and its structure may differ.", "known_errors": "At 30 sites of ten such defects in three compositions, r²SCAN's search was repeated with up to twice the starts and other random shakes. Of their 55 forms, 51 kept their energy within 0.05 eV. The other four differed by 0.3 to 0.5 eV (20 to 35% of r²SCAN's mean gap), two each way, so a search can miss a lower form. In cells four times as large, relaxed again in r²SCAN at the lower cutoff and with no new search, 55 formation energies moved by 0.13 eV, and 39 levels by 0.12 (root mean squares; both about 9% of that gap). Those of charged added O, of two holes and of two trapped electrons moved by up to 0.5. At the same structures, 16 r²SCAN levels differed in VASP by 0.04 eV, and 47 formation energies by 0.08 (root mean squares; 3 and 6% of that gap).", "lab_check": "No energy or level of this defect in an amorphous film was compared with a measurement, so those and their trends with composition are unchecked. In crystals, the enthalpies of making ZnF₂ and GaF₃ from their metals' oxides and F₂, with O₂ given off, were compared with measured ones, at 298 K and with r²SCAN's harmonic modes. HSE06's were 2.5% off (0.05 eV for each F; a root mean square), within our bar of 0.2 eV, r²SCAN's and DD-PBE0's 3%, and HISS's 6%. HSE06's gap of amorphous InGaZnO₄ is 21% under measured ones, and DD-PBE0's and HISS's are 8 to 9% over.", "cell": {"atoms": "In36 Ga18 Zn18 O99", "side_Å": 13.0, "film's_density_g/cm³": 6.1}, "site": "cell 4, site 79, an O that was chosen at random, apart from its cell's others", "cell's_gap_eV": {"r²SCAN": 1.24, "HSE06": 2.34, "DD-PBE0": 3.2, "HISS": 3.27, "HSE06, relaxed": 2.38}, "calculated_static_permittivity_in_the_correction": 13.8, "charges": [{"charge": "−1", "starting_structures": "54", "it_is": "a fluoride ion", "its_anions": [{"atom": "F", "its_metals_(and_how_many_O_each_has)": "In at 2.17 Å (5 O), Zn at 2.46 Å (4 O), In at 2.48 Å (5 O), In at 2.56 Å (6 O)", "Bader_charge_e": -0.81}], "from_the_chosen_site_Å": 5.56, "film's_change": {"furthest_move": "O by 1.20 Å", "move_over_0.5_Å": "1 O and 1 Zn", "bonds_broken": "2 In–O and 1 Zn–O", "bonds_made": "1 In–O, 1 Ga–O and 1 Zn–O"}, "atoms_within_3.5_Å_xyz": "F 0.00 0.00 0.00; In 1.19 1.70 0.65; Zn 1.82 -1.60 0.47; In -2.31 0.29 0.87; In -0.92 0.79 -2.25; O -1.92 1.66 -0.63; O 1.26 1.86 -1.60; O 2.77 0.05 -0.12; O -1.22 0.07 2.62; O 0.39 -2.81 -0.56; O -1.44 -1.32 -2.25; Ga -1.43 -2.54 -0.88; O -2.44 -1.81 0.50; O 1.52 0.98 2.56; Ga 2.55 0.45 -1.90; O 1.19 -2.15 2.18; O 1.82 -1.01 -2.73", "its_own_atoms'_wavenumbers_cm⁻¹": [328, 252, 186], "formation_energy_eV": {"r²SCAN": -3.12, "HSE06": -3.06, "DD-PBE0": -3.46, "HISS": -3.72, "HSE06, relaxed": -3.09}, "of_which_the_images'_correction_in_r²SCAN_eV": 0.06, "to_add_for_a_free_energy_eV": {"against": "1 bar of F₂", "100 °C": 0.31}}], "note_on_the_runs": "A run of rough relaxations has up to four, with the time of all and the steps of the longest.", "run_times": ["rough r²SCAN relaxations of a search, in our DFT code, 16 runs (171 to 172 atoms): 78 to 1,863 s each on 4 vCPUs (AMD EPYC, Intel Xeon).", "relaxations with a learned potential, and not DFT (172 atoms): 8 s on one shared H100.", "r²SCAN relaxation and single point, in our DFT code (172 atoms): 695 s on 8 vCPUs (Intel Xeon).", "single points in HSE06, DD-PBE0, HISS, with the search for lower states, in our DFT code (172 atoms): 41 s on one H100.", "HSE06 relaxation and single point, in our DFT code (172 atoms): 26 s on one H100.", "r²SCAN force constants by finite differences, in our DFT code, 2 runs (171 to 172 atoms): 166 to 299 s each on 8 vCPUs (AMD EPYC).", "the molecule F₂ in each method, with its modes, in our DFT code (2 atoms): 270 s on 8 vCPUs (AMD EPYC).", "rough r²SCAN relaxations of a search, in our DFT code (171 atoms): 51 s on 8 vCPUs (AMD EPYC).", "r²SCAN relaxation and single point, in our DFT code (171 atoms): 14 s on one H200.", "single points in HSE06, DD-PBE0, HISS, with the search for lower states, in our DFT code (171 atoms): 39 s on one H200.", "HSE06 relaxation and single point, in our DFT code (171 atoms): 27 s on one H200.", "single points in r²SCAN, HSE06, DD-PBE0, HISS, with the search for lower states, in our DFT code (171 atoms): 123 s on one H200.", "single points in HSE06, with the search for lower states, in our DFT code (171 atoms): 37 s on one H200."]}